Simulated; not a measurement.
{"formula": "TiCoIrGa", "space_group": "F-43m", "property": "magnetic ground state among collinear orders", "method": {"name": "r²SCAN", "program": "dft", "known_error": "On metals of V to Ni other than oxides and halides in our tests, it told rightly whether a magnet has a net moment or is an antiferromagnet in 82 of 96, made strong magnets' net moments 14% too large on average, and gave moments to 13 of 22 that have no magnetic order. Its competing phases and elements may have used any of our builds. Put on one zero, their energies agreed within 0.13 meV per atom in nine of ten, but about one magnetic run in fifty ended in another state."}, "notes": ["The moments are spins alone, and a site's is that within a sphere whose radius is about 0.4 of its atom's shortest bond.", "The values with spin–orbit coupling rest on a further run, with no atom moved and the spins started along c. All the others leave it out.", "Plain r²SCAN's moments in the antiferromagnetic metals that we tested were about right where the measured ones are large, but 1 to 2 μB too high where those are about 2 μB or less. Plain r²SCAN also gives moments, small or large, to many metals that have no magnetic order."], "caution": "Some of these results are doubtful; see the notes after them.", "values": {"magnetic_order": "antiferromagnetic", "kind_of_order_is_decided_in_this_method": true, "net_moment_μB_per_formula_unit": 0.0, "site_moments_μB": {"Co": [1.47, -1.47], "Ir": [0.08, -0.08]}, "with_spin_orbit": {"sizes_of_spin_moments_μB": {"Co": 1.48}}, "without_it_on_the_same_k_points": {"sizes_of_spin_moments_μB": {"Co": 1.48}}, "list_of_orders": [{"order": "the ground state's order (spins opposed in 2/3 of the Co–Co pairs at 4.24 Å and none at 6.00 Å)", "energy_meV_per_magnetic_atom": -43}, {"order": "parallel spins", "energy_meV_per_magnetic_atom": 0}, {"order": "spins opposed in 2/3 of the Co–Co pairs at 4.24 Å and 1/3 at 6.00 Å", "energy_meV_per_magnetic_atom": 28}, {"order": "spins opposed in half of the Co–Co pairs at 4.24 Å and all at 6.00 Å", "energy_meV_per_magnetic_atom": 222}]}, "structure": {"cell": {"a": 6.004}, "sites": [["Ti", "4a", 0, 0, 0], ["Co", "4c", 0.25, 0.25, 0.25], ["Ir", "4d", 0.75, 0.75, 0.75], ["Ga", "4b", 0.5, 0.5, 0.5]], "relaxed_in": "r²SCAN", "starting_structure": "a calculated one from the Alexandria database"}, "ground_state": {"method": "r²SCAN", "program": "dft", "energy_above_hull_meV_per_atom": 0}, "notes_on_the_results": {"notes": ["By their coarse meshes of k-points, the list's energies can be several meV off.", "The crystal's relaxation began in space group I-4m2 with 4 atoms in the primitive cell, and ended within 0.03 Å of the higher symmetry of space group F-43m.", "Spins are opposed in 2/3 of the Co–Co pairs at 4.25 Å and in none at 6.00 Å. The spins form alternating (010) layers, 3.0 Å apart.", "This is the lowest state found from nine collinear starts. The list's distances and energies, per Co, are from rougher runs with fewer k-points, on the structure relaxed from parallel spins. With the two compared states relaxed and with the full k-points, this state lies 38 meV per Co below parallel spins. The list leaves out the state without moments, which lies at +420."]}}